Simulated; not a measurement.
{"formula": "Sr10(PO4)6S", "space_group": "P-3", "property": "refractive index and optical absorption", "method": {"name": "r²SCAN by independent particles, moved to HSE06's gap, without excitons, local fields, phonons or spin–orbit coupling", "program": "dft", "known_error": "In our tests on 54 crystals with direct gaps over 1.2 eV, it missed the refractive index measured below the gap by 3% on average, while Abbe numbers were about a quarter too high, and absorption near the edge was often only half the measured."}, "notes": ["The remaining notes are on the crystal's structure and ground state.", "The gap in r²SCAN is typically 20 to 30% too narrow, by our tests."], "structure": {"cell": {"a": 9.825, "c": 7.216}, "sites": [["Sr", "2d", "1/3", "2/3", 0.0192], ["Sr", "2d", "1/3", "2/3", 0.5212], ["Sr", "6g", 0.0133, 0.2584, 0.7583], ["P", "6g", 0.0299, 0.3993, 0.2527], ["O", "6g", 0.0661, 0.312, 0.4056], ["O", "6g", 0.0999, 0.3813, 0.0694], ["O", "6g", 0.1135, 0.5778, 0.2936], ["O", "6g", 0.1495, 0.6697, 0.7613], ["S", "1a", 0, 0, 0]], "relaxed_in": "r²SCAN", "starting_structure": "a measured one from the Crystallography Open Database"}, "values": {"refractive_index_at_long_wavelengths": 1.69, "electronic_permittivity": 2.87, "refractive_index_at_589_nm": 1.71, "refractive_index_at_589_nm_by_polarisation": {"across c": 1.71, "along c": 1.72}, "birefringence_at_long_wavelengths": 0.01, "birefringence_at_589_nm": 0.013, "abbe_number": 56, "onset_of_direct_absorption_at_1_per_μm_eV": 5.32, "onset_above_band_gap_eV": 0.61, "onset_of_direct_absorption_at_10_per_μm_eV": 5.45, "direct_absorption_at_589_nm_per_μm": 0, "efficiency_of_an_ideal_solar_cell_0.5_μm_thick_by_direct_absorption_percent": 0.0}, "ground_state": {"method": "r²SCAN", "program": "dft", "energy_above_hull_meV_per_atom": 0, "magnetic_order": "none"}, "notes_on_the_results": {"notes": ["Every transition is moved up by 0.82 eV, which makes the least direct gap 4.71 eV, as in HSE06. That is also its band gap.", "The transition across r²SCAN's least direct gap, at Γ, is weak: its Kane energy 2|p|²/m is 0.06 eV, as a mean over polarisations (0.10 across c and 0.00 along c). That is summed over the 2 transitions within about 0.03 eV of the lowest. The first transition at that point whose mean Kane energy is 1 eV or more lies 0.61 eV higher.", "Direct absorption that is under 1 per μm, but can still matter in a thick piece, begins at the least direct gap of 4.71 eV.", "Some polarisation reaches 1 per μm at 5.30 eV, and at 6.36 eV all of them do, a spread of 1.06 eV. By axis, it is first reached at 6.23 eV across c and 5.30 eV along c. In between, the strongest absorption falls back to 0.85 per μm, at 6.22 eV.", "Up to 12 eV, the mean ε₂, smoothed, has 5 peaks, of which the lowest in energy and the most prominent are 0.49 at 5.5 eV, 1.0 at 6.8 eV, 3.0 at 9.5 eV and 3.5 at 10.6 eV.", "The onsets share the error of HSE06's gap. In our tests on crystals other than halides to which it gave 4 to 6 eV, HSE06 missed 14 measured band gaps by 0.4 eV on average, nearly always too narrow, and 28 edges of absorption by as much, either way."]}, "run_times": {"this_property": ["HSE06 single point with band energies (41 atoms, 9 k-points, bands at 1 k-point): 29 s on 16 vCPUs (AMD EPYC).", "r²SCAN single point with independent-particle optics, 2 runs (41 atoms, 36 k-points): 17 s (1 k-point for the optics, 122 empty bands) and 11 min (177 empty bands) on 16 vCPUs (AMD EPYC).", "Together these used 3.0 vCPU-hours."]}}